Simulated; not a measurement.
{"formula": "Rb2AgPbBr5", "space_group": "Cmc2_1", "property": "orbital make-up of the electronic states", "method": {"name": "r²SCAN+rVV10, with Löwdin's projections of the states", "program": "our DFT code", "known_error": "In our tests on 61 crystals, our DFT code and VASP agreed within 0.05 eV on a centre and 1 point on a share nine times in ten, but another choice of orbitals often changes a share by 10 to 60% of itself, and typically moves a centre by 0.1 eV, or by 0.3 for an early metal's d and 0.7 for a metal's p."}, "notes": ["Our DFT code projects the states on free atoms' orbitals, made orthogonal by Löwdin's method, and our own script averages over energy, so counts and shares are approximate.", "A shell's centre is the mean energy of the middle 80% of its filled states, over all its element's atoms, and its marks are the means around their 10% and 90% points. Its count includes its share of the bonds, so a formally empty shell has one too.", "Energies are from the valence-band top, and states are counted down to −12 eV, or −17 for Rb 4p, Pb 6s, Pb 6p and Br 4p. A shell may have gaps between its marks, so its centre is a mean and needn't be a level. Weight in a distant band can pull a mark far out, and the centre too.", "The shares of the highest filled and the lowest empty state are means over any states that are degenerate with them. Those within 0.3 eV can differ, since a flatter band nearby can outweigh that state.", "The rest of the states lies in shells that aren't named, such as most elements' outer s, or in no orbital, as between the atoms. Most metals' empty p shells aren't projected on, so their neighbours' counts and shares take in part of that weight.", "These states are calculated without spin–orbit coupling, which would split Br 4p, Pb 6p and Rb 4p.", "The remaining notes are on the crystal's structure and ground state.", "r²SCAN+rVV10 puts Cu's and Ag's filled d levels too high, so such a compound's gap is typically 1 to 2 eV too narrow, and can close.", "With spin–orbit coupling a gap in r²SCAN+rVV10 is usually too narrow, so it needn't be nearer the real one than the gap without."], "caution": "The crystal's structure or ground state is in some doubt; see the notes after the results.", "values": {"filled_shells": {"Rb 4p": {"electrons_per_atom": 6.0, "centre_eV": -9.73, "lower_mark_eV": -9.8, "upper_mark_eV": -9.7}, "Ag 4d": {"electrons_per_atom": 9.9, "centre_eV": -2.03, "lower_mark_eV": -3.3, "upper_mark_eV": -0.5}, "Pb 6s": {"electrons_per_atom": 2.0, "centre_eV": -6.88, "lower_mark_eV": -8.0, "upper_mark_eV": -1.0}, "Pb 6p": {"electrons_per_atom": 1.4, "centre_eV": null, "lower_mark_eV": null, "upper_mark_eV": -1.9}, "Br 4p": {"electrons_per_atom": 5.6, "centre_eV": -1.93, "lower_mark_eV": -3.3, "upper_mark_eV": -0.7}}, "shares_within_0.3_eV_of_the_valence_band_top_percent": {"Br 4p": 61, "Ag 4d": 36, "Pb 6s": 1, "the rest": 2}, "shares_within_0.3_eV_of_the_conduction_band_bottom_percent": {"Pb 6p": 75, "Br 4p": 10, "the rest": 15}, "shares_of_the_highest_filled_state_percent": {"Br 4p": 61, "Ag 4d": 38, "the rest": 1}, "shares_of_the_lowest_empty_state_percent": {"Pb 6p": 78, "Br 4p": 7, "the rest": 15}}, "structure": {"cell": {"a": 4.517, "b": 19.22, "c": 13.809}, "sites": [["Rb", "4a", 0, 0.1112, 0], ["Rb", "4a", 0, 0.1272, 0.3815], ["Ag", "4a", 0, 0.4866, 0.2284], ["Pb", "4a", 0, 0.2048, 0.6827], ["Br", "4a", 0, 0.0494, 0.6388], ["Br", "4a", 0, 0.2886, 0.035], ["Br", "4a", 0, 0.3054, 0.331], ["Br", "4a", 0, 0.3612, 0.6882], ["Br", "4a", 0, 0.4978, 0.9162]], "relaxed_in": "r²SCAN+rVV10", "starting_structure": "a calculated one from the Alexandria database"}, "ground_state": {"method": "r²SCAN+rVV10", "program": "our DFT code", "energy_above_hull_meV_per_atom": 5, "magnetic_order": "none"}, "notes_on_the_results": {"notes": ["Part of Pb 6p lies far down, among the s bands, which pull its lower mark down to −14.1 eV, and can pull its centre too, which comes out at −4.04 eV, so neither is given as a value.", "The highest energy at which Rb 4p holds most of the states is −9.62 eV, and the next band begins 1.95 eV above that.", "The remaining notes are on the crystal's structure and ground state.", "The crystal's relaxation moved far from the starting structure."]}, "run_times": {"this_property": ["Our DFT code, r²SCAN+rVV10 single point with density of states (18 atoms, 108 k-points, 676-point k-mesh for the density of states): 85 s on 16 vCPUs (AMD EPYC)."]}}